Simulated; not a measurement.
{"formula": "CoSn2", "space_group": "I4/mcm", "property": "dilute substitutional solute", "of": {"solute": "Zr"}, "method": {"name": "r²SCAN supercell, relaxed in a fixed cell and corrected for its strain", "program": "dft", "known_error": "In pure non-magnetic metals, plain r²SCAN missed 22 measured heats of solution by 0.13 eV on average and up to 0.5, 32 changes of volume by 0.6 Å³ and up to 3.8, with transition metals' the worst, and 18 bindings with a vacancy by 0.07 eV and up to 0.2, and all three heats at saturation were 0.3 to 0.7 eV too high; no compound was checked; no magnet was checked in this functional."}, "notes": ["One atom of Zr took the place of one of Sn or Co in an antiferromagnetic supercell of 48 atoms that repeats every 10.5 Å, and the atoms were relaxed in the fixed cell. Each of two unlike sites was calculated.", "The values leave out spin–orbit coupling.", "The remaining notes are on the crystal's structure and ground state.", "A real form can lie above another if it is made at high pressure or temperature. DFT can also misrank two forms, as r²SCAN puts rutile above anatase, and hcp Co above bcc.", "r²SCAN puts the magnetic metals Cr, Fe and Co too low in energy beside many of their compounds, so one that has been made can seem unstable, most of all where that element is among its competing phases. r²SCAN puts grey tin, the reference for Sn, about 0.1 eV per atom too far below white tin, the metal (against the real difference in Mehl et al., arXiv:2010.07168). So a metal's formation energy can be about 0.1 eV too high for each Sn atom, as our fit to measured intermetallics also finds, with a wide scatter. That changes its energy above the hull only where elemental Sn is a competing phase.", "r²SCAN can give a metal moments that are too large, or that the real one lacks, and can choose the wrong order."], "caution": "Some of these results are doubtful; see the notes after them.", "values": {"replaces": "Sn", "heat_of_solution_from_its_element_eV": -1.2, "chemical_potential_of_the_replaced_atom_for_that_heat_from_its_element_eV": 0.0, "heat_of_solution_at_saturation_eV": 0.38, "change_of_volume_Å3_per_solute_atom": -0.4}, "structure": {"cell": {"a": 6.32, "c": 5.452}, "sites": [["Co", "4a", 0, 0, 0.25], ["Sn", "8h", 0.1671, 0.6671, 0]], "relaxed_in": "r²SCAN", "starting_structure": "a measured one from the Crystallography Open Database"}, "ground_state": {"method": "r²SCAN", "program": "dft", "energy_above_hull_meV_per_atom": 112, "magnetic_order": "antiferromagnetic"}, "notes_on_the_results": {"notes": ["Its heat of solution on Sn is −1.20 eV, counted from ω-Zr (space group P6/mmm, lower in r²SCAN than its usual form), so dissolving it gives off heat. By these energies the host lies above a mixture of other phases, and so can't grow in equilibrium. The conditions that those would set stand in for its growth, with a chemical potential, counted from the element at 0 K, of 0.00 eV for Sn. The heat would be −0.06 eV on Co. At saturation the heat on Sn is 0.38 eV, with chemical potentials, counted from the elements at 0 K, of −1.58 eV for Zr and 0.00 eV for Sn, in equilibrium with elemental Co, elemental Sn and solid Co₂ZrSn from the Materials Project. The higher the heat at saturation, the less dissolves. The host lies 112 meV per atom above its competing phases of other formulas, and is taken as level with them for the chemical potentials, which is a convention: setting them by the host and some of those phases could move a heat by many times that much.", "With the Zr on Sn, relaxing moves the nearest atoms: 4 Co by 0.05 Å outwards; 3 Sn by 0.03 Å inwards on average. The Zr ends 0.16 Å off the site, and as nearest neighbours has 4 Co at 2.73 Å and 5 Sn at 3.02 to 3.15 Å. By the cell's stress and the host's bulk modulus, each atom of Zr would shrink the crystal by 0.4 Å³, or 2% of a mean atom's volume. The Zr has next to no moment.", "With the Zr on Co, a check fails. It changes the moments of atoms over 5.2 Å away by up to 1.5 μB, so the supercell has left the crystal's magnetic state. That bears only on a much dearer site's figure.", "No site between the atoms was calculated. Each cell was relaxed again after the Zr had been pushed 0.3 Å off its place, so that no symmetry could hold it. That gained no more than 0.02 eV. A lower form may still have been missed. Zero-point motion and the entropy of vibrations are left out.", "The remaining notes are on the crystal's structure and ground state.", "Another structure of this formula, one built by analogy with a form of IrSn₂, in space group Fm-3m, lies 55 meV per atom below the crystal."]}, "run_times": {"this_property": ["Choice of a supercell: 3 s on 16 vCPUs (AMD EPYC).", "r²SCAN single point (12 atoms, 768 k-points, spin-polarised): 14 s on 16 vCPUs (AMD EPYC).", "r²SCAN single point, 8 runs (spin-polarised): from 18 s (12 atoms, 768 k-points) to 8.3 min (48 atoms, 192 k-points) on 16 vCPUs, summing to 17 min.", "r²SCAN relaxation in a fixed cell, 6 runs (48 atoms, 3×3×3 k-mesh, spin-polarised): from 97 s to 4.5 min (both of those: 5 steps) on 16 vCPUs (AMD EPYC), summing to 16 min.", "Together these used 8.8 vCPU-hours.", "Its runs, timed or not, include those on the perfect crystal, but not any shared ones behind its elements' energies and its competing phases."]}}